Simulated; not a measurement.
{"reaction": "[Zn(C₂O₄)(H₂O)₄] + C₂O₄²⁻ ⇌ [Zn(C₂O₄)₂(H₂O)]²⁻ + 3 H₂O", "what": "Binding of C₂O₄²⁻, to give Zn(II) with 2 × oxalate, at a net charge of −2", "ligand": {"name": "oxalate", "as_a_neutral_molecule": "C₂H₂O₄", "SMILES_without_its_movable_protons,_and_with_its_donors_numbered": "[O-:1]C(=[O:2])C([O-:3])=[O:4]"}, "about": "An equilibrium in water at 25 °C and infinite dilution, of the sort that decides what wet etches, cleans and polishes dissolve and keep in solution. A complex here has one central atom, and is given in its lowest form found, with whatever number of bound waters that has. Ions and ligands are crossed to fill series, so many of these species would really precipitate, polymerise or react further, or form too slowly to be seen, and none of that is considered.", "series": ["Binding of C₂O₄²⁻, to give M(II) with 2 × oxalate, at a net charge of −2", "Binding of L, with a charge of −2, to give Zn(II) with 2 × L, at a net charge of −2", "Binding of C₂O₄²⁻, to give Zn(II) with n × oxalate, at a net charge of +2 − 2n"], "method": {"solvent": "There are two models of the water, both inside a continuum. The fuller one gives each solute 12 explicit outer waters, beyond any that are bound to its centre. The other has no outer waters. The continuum has no hydrogen bonds, and hydrates small or highly charged ions too weakly, so without outer waters a reaction that neutralises charge is often too favourable by many powers of ten.", "structures": "The learned potential OrbMol-v2, with a cheap continuum and corrections from DFT, searched the number of bound waters, the donors, the protons' places, the shape and the conformation. The lowest forms were then relaxed in B3LYP-D4 by PySCF, in C-PCM water with SMD's radii, with def2-SVP on H to F, def2-TZVP on heavier atoms (less the main groups' f functions), and diffuse functions on N, chalcogens and halogens. They were ranked by their free energy in ωB97M-V, the main method, less 8 kJ/mol for each bound water, which is our estimate of its gain from outer waters. The lowest was given outer waters, as were any close second and any likely form with one or two more bound waters, which may last only among outer ones. The lowest of those was then taken, by that method and the potential's vibrations, or by DFT's own where those were in doubt. It's used in every method. The model with no outer waters uses the form from which that cluster was begun, which needn't be its own lowest. Except under its clusters, a species is described below as it is with no outer waters.", "outer_waters": "The learned potential searched about 250 arrangements of the outer waters on that form, and B3LYP-D4 relaxed the whole of the likeliest cluster in which the solute keeps its protons and ligands. Its vibrations are from one-sided differences of DFT's forces, less the potential's estimate of their anharmonic error. A solute X has the chemical potential of X(H₂O)₁₂, less that of (H₂O)₁₂ at a twelfth of the liquid's concentration. One minimum so stands for the liquid's many arrangements. Bound waters may come off as it relaxes, which leaves more than 12 outer ones, and those further ones are subtracted at water's own chemical potential. The solute's conformation isn't searched again among the waters, so it may keep an inner hydrogen bond that they would really open. A free ligand, or an ion with only water's ligands, usually has the mean of two or three independent searches. Any CCSD(T) value with outer waters is ωB97M-V's, plus what CCSD(T) changes in the reaction without them, in which each proton is for this counted as H₃O⁺ less H₂O. There is none if a species has another form among the waters.", "free_energies": "All methods share the terms for nuclear motion: a rigid rotor with B3LYP-D4's unscaled harmonic vibrations, from differences of its forces, with Grimme's free-rotor entropy for modes under about 100 cm⁻¹. Small imaginary wavenumbers, which waters' nearly free turns often give, count as real. The terms include the spin's multiplicity and the symmetry number, which for a complex and its clusters is that of its donors on the nearest ideal polyhedron, halved if it's chiral and its ligand isn't. A linear complex has the whole molecule's, if that is larger. Other forms, conformers and orbital degeneracy aren't counted. Solutes are at 1 mol/L, and water is the pure liquid.", "energies": "Final energies are single points by PySCF, in the def2-TZVPD basis with density fitting, in SMD's continuum of water at 25 °C, with SMD18's radii for Br and I and at least 2 Å for each metal. Elements past Kr have def2's scalar-relativistic core potentials, and there is no other relativity, no spin–orbit coupling and no counterpoise correction. The second continuum is C-PCM, with 1.2 times the van der Waals radii (1.32 Å for H, and at least 2.4 Å for metals) and no surface tensions. The values in a vacuum are on the same structures. There most ions with two or more negative charges don't bind their last electrons, which only the basis holds in. CCSD(T) is a composite estimate of its basis limit in a vacuum, with ωB97M-V's solvation energy added: Hartree–Fock in quadruple zeta, MP2's correlation extrapolated from triple and quadruple zeta (both by PySCF), and Psi4's DLPNO-CCSD(T) less its local MP2 in triple zeta, with its normal cut-offs, but for a tight one on pairs and looser ones on triples. The bases are jun-cc-pV(n+d)Z for H, B to F and Al to Cl, cc-pwCVnZ for the d block, and aug-cc-pwCVnZ less its highest diffuse shell for the heavier p block, with core potentials from Cu on. The d block's outer cores and the heavier p block's d shells are correlated, and other cores are frozen. On 14 small reactions of ours, the local approximation was 0.014 eV (0.6% of their mean size) from canonical CCSD(T) on average, and at most 0.04 eV (3%), and bound every complex a little too weakly.", "water": "With outer waters, a water molecule's chemical potential is the step from (H₂O)₁₂ to (H₂O)₁₃, by the means of about 16 searches of each. Without them, it's that of one molecule in the continuum, at 55.34 mol/L.", "properties": "Charges, spins and Wiberg's bond orders are of ωB97M-V's orbitals in SMD, in intrinsic atomic orbitals that are built on the free atoms' Hartree–Fock orbitals. The frontier levels are that calculation's too, where the lowest empty one is often a diffuse state, and the dipole is about the centre of mass.", "tests": "Of 464 species that were searched again with twice the starts, 13 came out over 14 kJ/mol lower with outer waters, which is 2.5 powers of ten in a constant, and 13 as much higher. The largest fall was 25 kJ/mol. Of 925 searches of outer waters on ions that had several, 1 ended over 25 kJ/mol above their middle one, or the lower of two. Such a stray is left out, but wouldn't be noticed in a complex with a ligand, which nearly always has only one. In 189 reactions with no outer waters, ωB97M-V/def2-QZVPPD was 2.9 kJ/mol from the main method on average (4.2% of their free energies' mean size). In 189 reactions with no outer waters, ωB97M-V by Psi4 was 0.9 kJ/mol from the main method on average (1.3% of their free energies' mean size).", "runs": "The runs below include those on rival forms, whose warnings needn't apply to the forms that are used."}, "results": [{"model": "with 12 outer waters", "equation": "[Zn(C₂O₄)(H₂O)₄] + C₂O₄²⁻ ⇌ [Zn(C₂O₄)₂(H₂O)]²⁻ + 3 H₂O", "known_error": "Against 553 binding constants that were measured, or follow from measured constants, ωB97M-V's values with 12 outer waters were 2.5 powers of ten off on average (50% of their mean size), with a mean error of +1.8. The other methods' average misses were: PBE0-D3(BJ) 3.3, r²SCAN-D4 2.9, CCSD(T) 2.5 (on 131). Between like-charged cases that differ only in the ion or the ligand, the 2741 changes were off by 67% of their measured mean size, and 92% of the 1754 of a power of ten or more had the right sign. Within one oxidation state, the 2708 changes were off by 67% of their measured mean size, and 92% of the 1736 of a power of ten or more had the right sign. The check of ωB97M-V, whose marks were 2 powers of ten, 50% and 85%, was missed. For the 172 with a ligand that we class, like this one, as binding by two donors, the mean error was +2.3, with a standard deviation of 1.8. For the 9 with this case's charges, the mean error was +1.2, with a standard deviation of 2.5. For the 45 with this ion, the mean error was +2.7, with a standard deviation of 2.1. For the 9 with this ligand, the mean error was +1.9, with a standard deviation of 1.5.", "scatter": "Independent searches of one solute's outer waters scatter by about 6 kJ/mol, which here is a standard deviation of about 1.5 in the value.", "log₁₀ K of binding": {"ωB97M-V": 3.6, "PBE0-D3(BJ)": 5.6, "r²SCAN-D4": 3.5, "CCSD(T)": 5.1}, "agreement": "The 4 methods agree in sign, and span 2.1, or 58% of ωB97M-V's value. They share the structures and the model of the water, whose errors aren't in that spread."}, {"model": "with no outer waters", "equation": "[Zn(C₂O₄)(H₂O)₄] + C₂O₄²⁻ ⇌ [Zn(C₂O₄)₂(H₂O)]²⁻ + 3 H₂O", "known_error": "Against 553 binding constants that were measured, or follow from measured constants, ωB97M-V's values with no outer waters were 9.3 powers of ten off on average (185% of their mean size), with a mean error of +9.3. The other methods' average misses were: PBE0-D3(BJ) 10.0, r²SCAN-D4 10.1, LC-ωPBE-D3(BJ) 10.4, CCSD(T) 9.1 (on 188). Between like-charged cases that differ only in the ion or the ligand, the 2741 changes were off by 121% of their measured mean size, and 93% of the 1754 of a power of ten or more had the right sign. Within one oxidation state, the 2708 changes were off by 120% of their measured mean size, and 93% of the 1736 of a power of ten or more had the right sign. The check of ωB97M-V, whose marks were 2 powers of ten, 50% and 85%, was missed. For the 172 with a ligand that we class, like this one, as binding by two donors, the mean error was +9.8, with a standard deviation of 4.6. For the 9 with this case's charges, the mean error was +9.2, with a standard deviation of 4.6. For the 45 with this ion, the mean error was +8.0, with a standard deviation of 5.3. For the 9 with this ligand, the mean error was +8.8, with a standard deviation of 1.9.", "log₁₀ K of binding": {"ωB97M-V": 11.7, "PBE0-D3(BJ)": 12.1, "r²SCAN-D4": 11.2, "LC-ωPBE-D3(BJ)": 13.1, "CCSD(T)": 13.3}, "agreement": "The 5 methods agree in sign, and span 2.1, or 18% of ωB97M-V's value. They share the structures and the model of the water, whose errors aren't in that spread.", "in_another_continuum": {"ωB97M-V in C-PCM": 16.6}}], "free_energy's_parts_kJ_per_mol": {"ωB97M-V energy in a vacuum": -400.3, "ωB97M-V SMD solvation": 370.6, "B3LYP-D4 nuclear motion, with spin and symmetry": -37.1, "total with no outer waters": -66.9, "ωB97M-V change to the model with outer waters": 46.6, "total with 12 outer waters": -20.3}, "species": [{"species": "[Zn(C₂O₄)(H₂O)₄]", "spin": "singlet", "coordination_number": 6, "shape": "octahedral", "opposite_each_other": ["H₂O and H₂O", "H₂O and carboxyl O of C₂O₄", "H₂O and carboxyl O of C₂O₄"], "bonds_to_the_centre": [{"donor": "carboxyl O of C₂O₄", "B3LYP-D4_lengths_Å": [2.065, 2.068], "ωB97M-V_bond_orders": [0.13, 0.13]}, {"donor": "H₂O", "B3LYP-D4_lengths_Å": [2.134, 2.135, 2.169, 2.18], "ωB97M-V_bond_orders": [0.11, 0.11, 0.1, 0.1]}], "ωB97M-V_charges_e": {"Zn": 1.57, "C₂O₄": -1.82, "H₂O, on average": 0.06}, "most_positive_proton": {"on": "O", "ωB97M-V_charge_e": 0.434, "B3LYP-D4_bond_length_Å": 0.971}, "ωB97M-V_levels_eV": {"highest filled": -9.68, "lowest empty": 0.466}, "ωB97M-V_dipole_D": 25.57, "ωB97M-V_SMD_solvation_energy_kJ_per_mol": -330.6, "CCSD_T1_diagnostic": 0.014, "B3LYP-D4_zero_point_energy_kJ_per_mol": 323.4, "symmetry_number": 2, "searched": {"relaxations by the learned potential": 660, "constitutions ranked by DFT": 72, "forms that DFT began to relax": 15}, "other_forms": [{"form": "[Zn(C₂O₄)(H₂O)₃]", "spin": "singlet", "shape": "trigonal bipyramidal", "donors": {"carboxyl O of C₂O₄": 2, "H₂O": 3}, "free_energy_above_it_with_no_outer_waters_kJ_per_mol": {"ωB97M-V": 1.7, "PBE0-D3(BJ)": -2.2, "r²SCAN-D4": 4.0, "LC-ωPBE-D3(BJ)": -4.3}}, {"form": "[Zn(C₂O₄)(H₂O)₂]", "spin": "singlet", "shape": "tetrahedral", "donors": {"carboxyl O of C₂O₄": 2, "H₂O": 2}, "free_energy_above_it_with_no_outer_waters_kJ_per_mol": {"ωB97M-V": 22.3, "PBE0-D3(BJ)": 15.4, "r²SCAN-D4": 28.6, "LC-ωPBE-D3(BJ)": 10.9}}], "its_clusters_with_outer_waters": [{"hydrogen_bonds_given_to_the_outer_waters": 7, "hydrogen_bonds_taken_from_them": 6, "ωB97M-V_charge_on_them_e": 0.09, "B3LYP-D4_bonds_to_the_centre_Å": {"carboxyl O of C₂O₄": [2.101, 2.119], "H₂O": [2.132, 2.138, 2.142, 2.153]}, "ωB97M-V_chemical_potential_less_that_with_no_outer_waters_kJ_per_mol": -15.4}]}, {"species": "C₂O₄²⁻", "spin": "singlet", "ωB97M-V_most_negative_donor's_charge_e": -0.78, "ωB97M-V_levels_eV": {"highest filled": -8.676, "lowest empty": 1.176}, "ωB97M-V_dipole_D": 0.0, "ωB97M-V_SMD_solvation_energy_kJ_per_mol": -932.7, "CCSD_T1_diagnostic": 0.0196, "B3LYP-D4_zero_point_energy_kJ_per_mol": 61.3, "symmetry_number": 4, "searched": {"relaxations by the learned potential": 176, "constitutions ranked by DFT": 1, "forms that DFT began to relax": 2}, "its_clusters_with_outer_waters": [{"hydrogen_bonds_given_to_the_outer_waters": 0, "hydrogen_bonds_taken_from_them": 8, "ωB97M-V_charge_on_them_e": -0.58, "ωB97M-V_chemical_potential_less_that_with_no_outer_waters_kJ_per_mol": -24.8}, {"hydrogen_bonds_given_to_the_outer_waters": 0, "hydrogen_bonds_taken_from_them": 8, "ωB97M-V_charge_on_them_e": -0.53, "ωB97M-V_chemical_potential_less_that_with_no_outer_waters_kJ_per_mol": -19.6}, {"hydrogen_bonds_given_to_the_outer_waters": 0, "hydrogen_bonds_taken_from_them": 8, "ωB97M-V_charge_on_them_e": -0.59, "ωB97M-V_chemical_potential_less_that_with_no_outer_waters_kJ_per_mol": -25.5}]}, {"species": "[Zn(C₂O₄)₂(H₂O)]²⁻", "spin": "singlet", "coordination_number": 5, "shape": "trigonal bipyramidal", "opposite_each_other": ["carboxyl O of C₂O₄ and carboxyl O of C₂O₄"], "bonds_to_the_centre": [{"donor": "carboxyl O of C₂O₄", "B3LYP-D4_lengths_Å": [2.031, 2.031, 2.064, 2.065], "ωB97M-V_bond_orders": [0.14, 0.14, 0.13, 0.13]}, {"donor": "H₂O", "B3LYP-D4_lengths_Å": [2.096], "ωB97M-V_bond_orders": [0.11]}], "ωB97M-V_charges_e": {"Zn": 1.57, "C₂O₄, on average": -1.82, "H₂O": 0.06}, "most_positive_proton": {"on": "O", "ωB97M-V_charge_e": 0.437, "B3LYP-D4_bond_length_Å": 0.972}, "ωB97M-V_levels_eV": {"highest filled": -9.529, "lowest empty": 0.765}, "ωB97M-V_dipole_D": 11.75, "ωB97M-V_SMD_solvation_energy_kJ_per_mol": -800.4, "CCSD_T1_diagnostic": 0.0165, "B3LYP-D4_zero_point_energy_kJ_per_mol": 199.3, "symmetry_number": 1.0, "searched": {"relaxations by the learned potential": 308, "constitutions ranked by DFT": 32, "forms that DFT began to relax": 9}, "other_forms": [{"form": "[Zn(C₂O₄)₂(H₂O)₂]²⁻", "spin": "singlet", "shape": "octahedral", "donors": {"carboxyl O of C₂O₄": 4, "H₂O": 2}, "free_energy_above_it_with_no_outer_waters_kJ_per_mol": {"ωB97M-V": 4.8, "PBE0-D3(BJ)": 9.8, "r²SCAN-D4": 3.4, "LC-ωPBE-D3(BJ)": 11.5}}, {"form": "[Zn(C₂O₄)₂]²⁻", "spin": "singlet", "shape": "tetrahedral", "donors": {"carboxyl O of C₂O₄": 4}, "free_energy_above_it_with_no_outer_waters_kJ_per_mol": {"ωB97M-V": 11.9, "PBE0-D3(BJ)": 7.9, "r²SCAN-D4": 14.1, "LC-ωPBE-D3(BJ)": 6.1}}], "B3LYP-D4_harmonic_wavenumbers_cm⁻¹": "24 35 45 54 82 95 102 108 136 155 188 213 269 277 316 355 356 394 496 496 520 522 559 577 582 774 777 860 861 894 896 1322 1332 1426 1437 1572 1657 1657 1662 1668 3746 3822", "B3LYP-D4_atoms_Å": "Zn 0.000 0.000 0.000; O 0.499 -1.883 -0.577; C 0.012 -2.808 0.160; O 0.203 -4.021 0.011; C -0.903 -2.317 1.345; O -1.044 -1.052 1.438; O -1.416 -3.160 2.094; O -1.517 1.237 -0.542; C -1.233 2.033 -1.502; O -1.997 2.879 -1.982; C 0.221 1.889 -2.092; O 0.948 0.997 -1.539; O 0.563 2.625 -3.027; O 1.270 0.834 1.443; H 1.438 0.262 2.211; H 2.144 1.102 1.115", "forms_compared_with_outer_waters": {"about": "Each is from its own search, and as DFT left it. Their free energies are by ωB97M-V and the learned potential's vibrations, and are unsure by about 10 kJ/mol. ", "forms": [{"form": "[Zn(C₂O₄)₂(H₂O)]²⁻", "spin": "singlet", "shape": "trigonal bipyramidal", "donors": {"carboxyl O of C₂O₄": 4, "H₂O": 1}, "free_energy_kJ_per_mol": 0}, {"form": "[Zn(C₂O₄)₂(H₂O)₂]²⁻", "spin": "singlet", "shape": "octahedral", "donors": {"carboxyl O of C₂O₄": 4, "H₂O": 2}, "free_energy_kJ_per_mol": 0}]}, "its_clusters_with_outer_waters": [{"hydrogen_bonds_given_to_the_outer_waters": 2, "hydrogen_bonds_taken_from_them": 9, "ωB97M-V_charge_on_them_e": -0.41, "B3LYP-D4_bonds_to_the_centre_Å": {"carboxyl O of C₂O₄": [2.039, 2.045, 2.079, 2.08], "H₂O": [2.018]}, "ωB97M-V_chemical_potential_less_that_with_no_outer_waters_kJ_per_mol": -19.2}], "the_first_cluster's_B3LYP-D4_atoms_Å": "Zn 0.000 0.000 0.000; O -0.134 -1.913 -0.693; C -0.843 -2.700 0.017; O -1.045 -3.901 -0.205; C -1.502 -2.042 1.280; O -1.341 -0.785 1.383; O -2.115 -2.769 2.080; O -1.056 1.730 -0.278; C -0.605 2.492 -1.197; O -1.055 3.602 -1.512; C 0.636 1.923 -1.968; O 0.940 0.723 -1.708; O 1.251 2.663 -2.763; O 1.579 0.370 1.200; H 1.657 -0.145 2.044; H 2.466 0.384 0.746; O -3.193 2.461 1.375; H -2.439 2.120 0.847; H -3.386 3.309 0.923; O -3.225 4.773 -0.276; H -3.938 4.789 -0.933; H -2.463 4.347 -0.740; O 1.513 -0.900 3.598; H 0.659 -0.446 3.835; H 2.178 -0.535 4.201; O -1.972 -2.253 4.861; H -2.169 -2.413 3.913; H -1.082 -2.661 4.970; O 0.111 -5.323 -2.263; H -0.333 -4.817 -1.539; H -0.611 -5.633 -2.829; O -0.943 0.185 3.963; H -1.176 -0.018 3.030; H -1.362 -0.562 4.450; O 3.897 1.839 -2.481; H 2.983 2.159 -2.670; H 4.443 2.638 -2.458; O 1.200 5.388 -3.167; H 1.125 4.424 -2.977; H 0.400 5.772 -2.780; O 1.249 -2.822 -2.959; H 0.797 -2.416 -2.188; H 0.948 -3.753 -2.902; O -0.620 -5.010 2.880; H -0.114 -5.343 2.124; H -1.207 -4.321 2.498; O 3.925 0.449 -0.097; H 3.908 0.976 -0.936; H 4.635 0.842 0.433; O 0.621 -3.353 4.747; H 0.312 -3.963 4.038; H 1.004 -2.579 4.283"}], "run_times": ["a search by a learned potential (OrbMol-v2, with a cheap continuum), with single points by B3LYP-D4 in C-PCM water in PySCF (22 atoms): 231 s on 16 vCPUs (AMD EPYC).", "relaxation of the likeliest forms by B3LYP-D4 in C-PCM water, in PySCF, 3 runs (16 to 22 atoms): 308 to 955 s each on 8 vCPUs (AMD EPYC).", "a search by a learned potential (OrbMol-v2, with a cheap continuum), with single points and forces by B3LYP-D4 in C-PCM water in PySCF, 3 runs (22 to 25 atoms): 307 to 882 s each on 16 vCPUs (AMD EPYC, Intel Xeon).", "a search by a learned potential (OrbMol-v2, with a cheap continuum), with single points by B3LYP-D4 in C-PCM water in PySCF, 2 runs (3 to 6 atoms): 18 to 52 s each on 8 vCPUs (AMD EPYC).", "relaxation of the likeliest forms by B3LYP-D4 in C-PCM water, in PySCF, 2 runs (3 to 6 atoms): 17 to 27 s each on 4 vCPUs (AMD EPYC).", "vibrations by B3LYP-D4 in C-PCM water, in PySCF, 2 runs (3 to 6 atoms): 5 to 36 s each on 4 vCPUs (AMD EPYC).", "def2-TZVPD single points in PySCF, in four functionals in SMD water, and in ωB97M-V also in C-PCM and a vacuum, 11 runs (3 to 22 atoms): 11 to 883 s each on 4 vCPUs (AMD EPYC).", "vibrations by B3LYP-D4 in C-PCM water, in PySCF, 6 runs (13 to 19 atoms): 138 to 661 s each on 16 vCPUs (AMD EPYC).", "a search of outer waters by a learned potential (OrbMol-v2, with a cheap continuum), 6 runs (42 to 55 atoms): 415 to 1,582 s each on 32 vCPUs (AMD EPYC, Intel Xeon).", "relaxation with outer waters by B3LYP-D4 in C-PCM water, in PySCF, 6 runs (42 to 55 atoms): 591 to 2,362 s each on 16 vCPUs (AMD EPYC, Intel Xeon).", "vibrations with outer waters by B3LYP-D4 in C-PCM water, in PySCF, 9 runs (42 to 55 atoms): 1,340 to 2,028 s each on 32 vCPUs (AMD EPYC, Intel Xeon).", "def2-TZVPD single points in PySCF, in three functionals in SMD water, 3 runs (52 to 55 atoms): 796 to 1,044 s each on 32 vCPUs (AMD EPYC).", "def2-TZVPD single points in PySCF, in three functionals in SMD water, 3 runs (42 atoms): 539 to 714 s each on 16 vCPUs (AMD EPYC).", "relaxation of the likeliest forms by B3LYP-D4 in C-PCM water, in PySCF (25 atoms): 547 s on 16 vCPUs (AMD EPYC).", "def2-TZVPD single points in PySCF, in four functionals in SMD water, and in ωB97M-V also in C-PCM and a vacuum, 2 runs (19 to 22 atoms): 473 to 788 s each on 8 vCPUs (AMD EPYC)."]}